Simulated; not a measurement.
{"series": "Ga through sheets with one metal vacancy", "what_changes": "the sheet", "about": "These values are gathered from the members' own records, and the series may have further members that aren't given here. A pair of members is compared in the methods that have both. The methods disagree on it if two put it in opposite orders, each by more than any stated margin, and it's otherwise too close to tell if one is within that margin. Signs are counted likewise. A percentage is null where the mean size is within the margin. Agreement between methods doesn't show that they're right.", "quantities": [{"quantity": "the barrier for one neutral atom to pass through, from where it lands on the upper face (0 where it falls into the opening; a low one can hide a deep trap, as it leaves out the energy to get away), in eV", "methods_and_checks": ["Plane-wave PAW DFT in our DFT code, on a neutral, free-standing sheet. r²SCAN+rVV10 (in TaS₂ and NbS₂, rev-vdW-DF2) relaxed the minima and paths, which the learned potential PET-MAD-S 1.6 proposed, and the other functionals are single points at its structures. The barriers are unchecked, as we found no measured one for a metal's passage through a known opening. Against related measurements, mostly on supported sheets or bulk crystals, r²SCAN+rVV10 missed two of our marks. Taking a top under the free atom's energy plus 0.3 eV as passable, it gave 4 of 5 reported outcomes (3 of them inferred with DFT's help), but not the only one that was blocked, Au at bilayer silica. For K on graphene it gave a binding 46% (0.46 eV) stronger, and a height just over 7% lower, than those on graphite, against marks of 25% and 7%. It met our marks on 6 bond lengths in graphene's holes (1.2% off on average; 4 are EXAFS fits of N-doped carbon powders) and on adatoms' sites and magnetism (5 of 6 right, but not Co's site). The search can miss a lower path or minimum. A second one, with other random starts and twice the effort, moved 5 of 58 random cases' barriers by over 0.1 eV: one down by 0.4 eV (53%), and four up by 8 to 14%. Another learned potential led DFT to a barrier over 0.1 eV lower in 2 of 27 (by 4 to 5%), and to such a deeper minimum in 1 of 28 (by 7% of its binding). Cells about twice as large moved 10 barriers by 0.05 eV on average (1.5% of their mean, but 45% of the smallest), and their binding energies by up to 7%, though the cases that depend most on the k-mesh weren't among them. In 4 cases VASP, on the same structures, differed by up to 0.02 eV in the barrier (at most 8%) and up to 0.13 eV in the binding energy (29% of that one)."], "members": [{"member": "monolayer 1H-MoSe₂", "note": "From above the atom relaxes as far as it does from below, so no barrier was found on the way in. What holds it back is the depth of its minimum. In r²SCAN+rVV10 the opening holds the atom 4.0 eV more tightly than the perfect sheet does, so getting away costs more than passing.", "r²SCAN+rVV10": 0.0}, {"member": "monolayer 1H-MoS₂", "note": "From above the atom relaxes as far as it does from below, so no barrier was found on the way in. What holds it back is the depth of its minimum. In r²SCAN+rVV10 the opening holds the atom 4.4 eV more tightly than the perfect sheet does, so getting away costs more than passing.", "r²SCAN+rVV10": 0.0}, {"member": "monolayer 1H-MoTe₂", "note": "A trap lies on the path, out of which the atom has to climb about 2.1 eV in r²SCAN+rVV10, more than the barrier from above. The highest hop stays outside the sheet, on one face, so the crossing itself is easier than the barrier. In r²SCAN+rVV10 the cell's moment is 3 μB at the upper landing and 5 at the top, so the barrier assumes that the spin changes freely on the way. In r²SCAN+rVV10 the opening holds the atom 2.6 eV more tightly than the perfect sheet does, so getting away costs more than passing.", "r²SCAN+rVV10": 0.31, "HSE06+rVV10": 0.3, "rev-vdW-DF2": 0.28, "RPBE": 0.26}, {"member": "monolayer 1H-TaS₂", "note": "From above the atom can stop at a height of 2.8 Å, but a way that never rises more than 0.1 eV above that leads on to a minimum that is 2.09 eV lower, in rev-vdW-DF2 on the coarser k-mesh. So that minimum is taken as the landing. In rev-vdW-DF2 the opening holds the atom 1.9 eV more tightly than the perfect sheet does, so getting away costs more than passing.", "rev-vdW-DF2": 0.34, "RPBE": 0.36}, {"member": "monolayer 1H-WSe₂", "note": "From above the atom relaxes as far as it does from below, so no barrier was found on the way in. What holds it back is the depth of its minimum. Another drop stopped further out, at a height of 3.6 Å and 2.3 eV higher in r²SCAN+rVV10, and the hop in from there wasn't climbed. From below, another drop stopped further out, at a height of -3.6 Å and 2.3 eV higher in r²SCAN+rVV10, and the hop in from there wasn't climbed. In r²SCAN+rVV10 the opening holds the atom 4.0 eV more tightly than the perfect sheet does, so getting away costs more than passing.", "r²SCAN+rVV10": 0.0}, {"member": "monolayer 1H-WS₂", "note": "From above the atom relaxes as far as it does from below, so no barrier was found on the way in. What holds it back is the depth of its minimum. In r²SCAN+rVV10 the opening holds the atom 4.3 eV more tightly than the perfect sheet does, so getting away costs more than passing.", "r²SCAN+rVV10": 0.0}, {"member": "monolayer 1T-PtSe₂", "note": "A trap lies on the path, out of which the atom has to climb about 2.0 eV in r²SCAN+rVV10, more than the barrier from above. On the way from below the atom meets a trap, out of which it has to climb about 2.3 eV in r²SCAN+rVV10, more than the barrier from that side. In r²SCAN+rVV10 the opening holds the atom 4.3 eV more tightly than the perfect sheet does, so getting away costs more than passing.", "r²SCAN+rVV10": 0.03, "HSE06+rVV10": 0.1, "rev-vdW-DF2": 0.02, "RPBE": 0.01}]}, {"quantity": "the atom's binding energy in the deepest minimum that was found at the opening with the sheet's atoms in their places, from the free atom (positive where it binds), in eV", "methods_and_checks": ["Plane-wave PAW DFT in our DFT code, on a neutral, free-standing sheet. r²SCAN+rVV10 (in TaS₂ and NbS₂, rev-vdW-DF2) relaxed the minima and paths, which the learned potential PET-MAD-S 1.6 proposed, and the other functionals are single points at its structures. The barriers are unchecked, as we found no measured one for a metal's passage through a known opening. Against related measurements, mostly on supported sheets or bulk crystals, r²SCAN+rVV10 missed two of our marks. Taking a top under the free atom's energy plus 0.3 eV as passable, it gave 4 of 5 reported outcomes (3 of them inferred with DFT's help), but not the only one that was blocked, Au at bilayer silica. For K on graphene it gave a binding 46% (0.46 eV) stronger, and a height just over 7% lower, than those on graphite, against marks of 25% and 7%. It met our marks on 6 bond lengths in graphene's holes (1.2% off on average; 4 are EXAFS fits of N-doped carbon powders) and on adatoms' sites and magnetism (5 of 6 right, but not Co's site). The search can miss a lower path or minimum. A second one, with other random starts and twice the effort, moved 5 of 58 random cases' barriers by over 0.1 eV: one down by 0.4 eV (53%), and four up by 8 to 14%. Another learned potential led DFT to a barrier over 0.1 eV lower in 2 of 27 (by 4 to 5%), and to such a deeper minimum in 1 of 28 (by 7% of its binding). Cells about twice as large moved 10 barriers by 0.05 eV on average (1.5% of their mean, but 45% of the smallest), and their binding energies by up to 7%, though the cases that depend most on the k-mesh weren't among them. In 4 cases VASP, on the same structures, differed by up to 0.02 eV in the barrier (at most 8%) and up to 0.13 eV in the binding energy (29% of that one)."], "members": [{"member": "monolayer 1H-MoSe₂", "r²SCAN+rVV10": 5.25, "HSE06+rVV10": 5.74, "rev-vdW-DF2": 4.49, "RPBE": 3.93}, {"member": "monolayer 1H-MoS₂", "r²SCAN+rVV10": 5.81, "HSE06+rVV10": 6.5, "rev-vdW-DF2": 4.9, "RPBE": 4.32}, {"member": "monolayer 1H-MoTe₂", "r²SCAN+rVV10": 4.02, "HSE06+rVV10": 4.32, "rev-vdW-DF2": 3.56, "RPBE": 3.02}, {"member": "monolayer 1H-TaS₂", "rev-vdW-DF2": 5.14, "r²SCAN+rVV10": 5.77, "RPBE": 4.7}, {"member": "monolayer 1H-WSe₂", "r²SCAN+rVV10": 4.96, "HSE06+rVV10": 5.52, "rev-vdW-DF2": 4.16, "RPBE": 3.59}, {"member": "monolayer 1H-WS₂", "r²SCAN+rVV10": 5.23, "HSE06+rVV10": 5.81, "rev-vdW-DF2": 4.42, "RPBE": 3.83}, {"member": "monolayer 1T-PtSe₂", "r²SCAN+rVV10": 6.1, "HSE06+rVV10": 6.23, "rev-vdW-DF2": 5.25, "RPBE": 4.69}], "agreement": {"margin": 0.1, "all methods": {"on_each_member's_sign": {"agree": 7, "disagree": 0}, "on_each_pair's_order": {"agree": 17, "disagree": 1, "too_close_to_tell": 3}}, "rev-vdW-DF2 against r²SCAN+rVV10": {"on_each_member's_sign": {"agree": 7, "disagree": 0}, "on_each_pair's_order": {"agree": 19, "disagree": 0, "too_close_to_tell": 2}, "mean_difference": -0.746, "mean_absolute_difference_as_percent_of_the_mean_size": 14.1, "mean_absolute_difference_in_changes_between_members_as_percent_of_their_mean_size": 21.7}, "RPBE against r²SCAN+rVV10": {"on_each_member's_sign": {"agree": 7, "disagree": 0}, "on_each_pair's_order": {"agree": 18, "disagree": 0, "too_close_to_tell": 3}, "mean_difference": -1.29, "mean_absolute_difference_as_percent_of_the_mean_size": 24.4, "mean_absolute_difference_in_changes_between_members_as_percent_of_their_mean_size": 26.3}, "HSE06+rVV10 against r²SCAN+rVV10": {"on_each_member's_sign": {"agree": 6, "disagree": 0}, "on_each_pair's_order": {"agree": 13, "disagree": 1, "too_close_to_tell": 1}, "mean_difference": 0.458, "mean_absolute_difference_as_percent_of_the_mean_size": 8.8, "mean_absolute_difference_in_changes_between_members_as_percent_of_their_mean_size": 28.6}}}]}